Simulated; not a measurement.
{"formula": "YZr5O12", "space_group": "P1", "property": "surface energy and band edges", "of": {"face": "(0 1 -1)", "terminations": ["O, with O at 0.21 Å and O at 0.30 Å beneath it as cut", "2 O, with O at 0.12 Å beneath it as cut"]}, "method": {"name": "r²SCAN on a slab", "program": "dft"}, "notes": ["The cut breaks 19.9 Zr–O (2.17 to 2.37 Å) and 5.0 Y–O (2.23 to 2.59 Å) bonds per nm², for the two new faces together.", "The slab's two sides differ, so its energy and stress are their means, and any pair of numbers is in the order of the terminations.", "The slab is bare and stoichiometric. A learned potential (PET-OMat) chose its cut.", "The remaining notes are on the crystal's structure and ground state.", "Where the moments lie on non-metals, the gap in r²SCAN can be far narrower than a hybrid functional's.", "r²SCAN can choose the wrong magnetic order, or give one to a crystal that really has none."], "caution": "Some of these results are doubtful; see the notes after them.", "values": {"mean_surface_energy_J_per_m2": null, "ionisation_energy_eV": null, "electron_affinity_eV": null}, "structure": {"cell": {"a": 5.208, "b": 6.372, "c": 7.371, "alpha": 107.68, "beta": 90.59, "gamma": 113.01}, "sites": [["Y", "1a", 0, 0, 0], ["Zr", "1a", 0.0631, 0.0391, 0.5143], ["Zr", "1a", 0.346, 0.7063, 0.1787], ["Zr", "1a", 0.3553, 0.6761, 0.6393], ["Zr", "1a", 0.6889, 0.318, 0.839], ["Zr", "1a", 0.6961, 0.3375, 0.3588], ["O", "1a", 0.0029, 0.6427, 0.9738], ["O", "1a", 0.0753, 0.6946, 0.4027], ["O", "1a", 0.2668, 0.974, 0.7522], ["O", "1a", 0.2939, 0.0556, 0.2571], ["O", "1a", 0.3798, 0.399, 0.0015], ["O", "1a", 0.453, 0.3384, 0.6125], ["O", "1a", 0.5006, 0.5799, 0.3836], ["O", "1a", 0.532, 0.7352, 0.9198], ["O", "1a", 0.7491, 0.9858, 0.3006], ["O", "1a", 0.7742, 0.0038, 0.7105], ["O", "1a", 0.804, 0.2677, 0.0912], ["O", "1a", 0.9709, 0.3797, 0.5941]], "relaxed_in": "r²SCAN", "starting_structure": "a calculated one from the Alexandria database", "slab": {"atoms": 216, "thickness_A": 15.8, "surface_cell": {"a": 8.17, "b": 19.77, "gamma": 85.8}}}, "ground_state": {"method": "r²SCAN", "program": "dft", "energy_above_hull_meV_per_atom": 87, "magnetic_order": "ferromagnetic"}, "notes_on_the_results": {"notes": ["As cut, the slab has an electric field inside, from a polar cut or from charge that passes between its sides, and it wasn't relaxed. Another termination of this face needn't have one. Such a field tilts a slab's levels, and makes its energy depend on its thickness. So its figures are unreliable, and none is given as a value.", "The remaining notes are on the crystal's structure and ground state.", "The crystal's relaxation began in space group C2 with 18 atoms in the primitive cell, and didn't keep that symmetry."], "on_the_method": {"known_error": "None applies, since it gives no value."}}, "run_times": {"this_property": ["The learned potential PET-OMat, first guess at the structure, which DFT may not use (72 atoms): 15 s on 4 vCPUs (Intel Xeon).", "The learned potential PET-OMat, screening and relaxations of candidate slabs, 9 runs: from 8 s (at most 96 atoms) to 5.4 min (at most 200 atoms, 1 face) on 16 vCPUs, summing to 24 min.", "r²SCAN single point, 17 runs (spin-polarised): from 1.8 min (144 atoms, 6 k-points, cell with vacuum) to 17 min (216 atoms, 10 k-points, cell with vacuum) on 16 vCPUs, summing to 2.1 h.", "r²SCAN single point, 10 runs (spin-polarised): from 7.3 min (72 atoms, 336 k-points) to 27 min (216 atoms, 27 k-points, cell with vacuum) on 32 vCPUs (Intel Xeon), summing to 2.5 h.", "r²SCAN relaxation in a fixed cell (144 atoms, 6 k-points, spin-polarised, cell with vacuum, 10 steps): 11 min on 16 vCPUs (Intel Xeon).", "r²SCAN relaxation in a fixed cell, 2 runs (15 k-points, spin-polarised, cell with vacuum): 15 min (144 atoms, 6 steps) and 50 min (216 atoms, 12 steps) on 32 vCPUs (Intel Xeon).", "HSE06 single point with band energies (18 atoms, 48 k-points, bands at 3 k-points, spin-polarised): 1.8 min on 16 vCPUs (Intel Xeon).", "r²SCAN single point with band energies, 2 runs (18 atoms, bands at 1 k-point, spin-polarised): 11 s (48 k-points) and 22 s (112 k-points) on 16 vCPUs (Intel Xeon).", "HSE06 single point (144 atoms, 6 k-points, spin-polarised, cell with vacuum): 21 min on 32 vCPUs (Intel Xeon).", "Together these used 169 vCPU-hours.", "These runs were for 7 cuts of its faces together."]}}